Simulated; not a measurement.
{"formula": "WCl3", "space_group": "P1", "property": "phonon spectrum", "method": {"name": "harmonic phonons by finite displacements in r²SCAN+U+rVV10", "program": "The DFT code for the forces and phonopy 4.13 for the interpolation, with our own scripts for the force constants and sums", "known_error": "In our tests of r²SCAN on magnetic insulators, mostly with a U, the highest optical frequency at Γ, without any longitudinal shift, was typically 1% from the measured one and at worst 35% (17 crystals), and the entropy, which lacks the spins' part, up to 22% too low (4)."}, "notes": ["The force constants are from frozen waves at 8 distinct wavevectors, on a superlattice that is at least 17 Å across.", "The LO–TO splitting is from Born charges and ε∞ found by perturbation theory with PBEsol+U, on the crystal as relaxed in PBEsol+U, with a U of 6.2 eV on W, so the longitudinal modes and the highest frequency are less sure than the rest.", "The sums over the modes are given whether or not the crystal survives to each temperature, and leave out anharmonicity, thermal expansion and the spins' part.", "The forces are those of its calculated ferrimagnetic order at 0 K.", "The low modes, which move whole molecules or free atoms against one another, weren't tested against measurement.", "An instability between the calculated wavevectors could be missed, as could a weak one to a uniform strain.", "The Debye temperature is that of a Debye spectrum with the same mean frequency, and can lie far from the usual one, which rests on the sound waves.", "The dispersion's lines are in the reciprocal axes of the conventional cell, and run from Γ up to the wave that doubles the primitive cell. A point with * is interpolated, which is least sure for the lowest branches, and can make a real mode imaginary. At ζ = 0 the longitudinal modes have their shift for that direction.", "Wavevectors q are in the reciprocal axes of the conventional cell.", "The values leave out spin–orbit coupling.", "The remaining notes are on the crystal's structure and ground state.", "Another structure of this formula may hold other molecules, as an isomer does, and then isn't a form of the same compound.", "The magnetic orders were compared without spin–orbit coupling, which is strong on W, and can change which is lowest.", "r²SCAN+U+rVV10 can choose the wrong magnetic order, or give one to a crystal that really has none.", "With a U, an order of the d orbitals can distort a crystal far more than it really does."], "caution": "Some of these results are doubtful; see the notes after them.", "values": {"has_imaginary_modes": false, "highest_frequency_cm-1": 362, "optical_frequencies_at_gamma_cm-1": [44, 44, 57, 77, 80, 83, 90, 91, 93, 95, 97, 98, 101, 105, 108, 111, 111, 112, 116, 122, 132, 133, 137, 139, 142, 146, 148, 150, 153, 154, 157, 158, 162, 164, 165, 166, 168, 172, 174, 253, 254, 273, 277, 277, 278, 279, 280, 282, 282, 283, 284, 316, 320, 321, 324, 326, 327, 330, 332, 334, 337, 338, 339, 340, 344, 345, 346, 348, 362], "frequencies_at_zone_boundary_cm-1": {"q = (0, 1/2, 0)": [19, 28, 36, 39, 41, 42, 79, 80, 83, 89, 92, 93, 95, 96, 100, 102, 106, 107, 108, 110, 115, 116, 122, 134, 134, 137, 140, 141, 143, 147, 149, 152, 155, 156, 161, 162, 163, 164, 166, 170, 171, 174, 253, 254, 272, 276, 278, 278, 280, 280, 282, 283, 284, 285, 317, 320, 323, 324, 326, 327, 329, 330, 333, 335, 337, 341, 341, 344, 346, 351, 359, 361], "q = (0, 0, 1/2)": [19, 29, 36, 38, 41, 42, 79, 80, 82, 90, 92, 93, 96, 98, 100, 104, 106, 107, 109, 111, 113, 114, 124, 133, 134, 138, 141, 141, 142, 144, 150, 155, 157, 159, 160, 161, 163, 164, 166, 167, 172, 173, 250, 256, 272, 276, 277, 279, 280, 281, 282, 284, 284, 286, 316, 321, 322, 324, 326, 327, 330, 331, 332, 335, 338, 339, 341, 346, 348, 349, 358, 361], "q = (0, 1/2, 1/2)": [20, 29, 35, 39, 41, 43, 77, 80, 82, 91, 92, 93, 95, 98, 99, 104, 105, 107, 108, 111, 115, 115, 124, 133, 135, 137, 139, 140, 146, 147, 148, 152, 155, 158, 159, 160, 164, 165, 167, 168, 172, 174, 249, 257, 272, 277, 278, 278, 280, 282, 282, 283, 283, 286, 320, 320, 321, 324, 325, 327, 330, 331, 332, 334, 340, 340, 341, 346, 347, 348, 359, 360], "q = (1/2, 1/2, 0)": [24, 32, 34, 38, 40, 48, 76, 80, 81, 89, 90, 93, 93, 96, 98, 100, 104, 106, 111, 112, 114, 120, 124, 134, 135, 139, 140, 141, 142, 145, 151, 154, 155, 157, 158, 159, 163, 164, 165, 168, 173, 176, 251, 254, 275, 275, 276, 278, 278, 281, 282, 283, 284, 288, 318, 321, 322, 324, 324, 327, 328, 330, 333, 335, 339, 342, 342, 347, 348, 350, 354, 361], "q = (1/2, 0, 0)": [24, 32, 34, 37, 40, 49, 76, 80, 81, 87, 91, 92, 95, 96, 98, 99, 103, 108, 112, 114, 116, 119, 122, 134, 136, 137, 139, 141, 145, 147, 148, 153, 154, 157, 158, 161, 161, 164, 167, 168, 173, 176, 252, 256, 275, 275, 277, 277, 278, 281, 282, 283, 284, 285, 316, 321, 322, 323, 325, 327, 329, 331, 333, 335, 337, 340, 344, 345, 345, 351, 360, 361], "q = (1/2, 0, 1/2)": [24, 33, 33, 37, 40, 47, 74, 79, 82, 89, 91, 92, 94, 96, 97, 100, 104, 107, 112, 114, 116, 118, 124, 135, 135, 137, 139, 140, 146, 147, 148, 151, 155, 157, 158, 161, 162, 164, 166, 167, 174, 176, 248, 259, 275, 276, 277, 278, 278, 280, 283, 283, 283, 286, 317, 321, 322, 322, 325, 327, 328, 331, 333, 335, 339, 340, 341, 346, 347, 350, 359, 360], "q = (1/2, 1/2, 1/2)": [38, 39, 39, 40, 40, 46, 76, 79, 81, 88, 90, 91, 92, 95, 97, 100, 103, 106, 112, 113, 114, 118, 122, 133, 134, 138, 140, 142, 144, 145, 152, 153, 157, 157, 158, 160, 162, 164, 165, 168, 172, 176, 252, 255, 274, 276, 278, 278, 279, 281, 282, 283, 284, 284, 316, 321, 321, 322, 325, 328, 330, 331, 333, 334, 340, 342, 343, 346, 348, 351, 352, 360]}, "dispersion_cm-1": {"(ζ, 0, 0)": {"ζ = 0": [0, 0, 0, 44, 45, 57, 77, 81, 83, 90, 91, 93, 95, 97, 98, 101, 105, 108, 111, 111, 113, 116, 123, 132, 133, 137, 139, 142, 146, 148, 151, 153, 154, 157, 159, 162, 164, 165, 166, 168, 172, 174, 253, 257, 273, 277, 277, 278, 279, 280, 282, 283, 284, 286, 316, 320, 321, 324, 326, 327, 330, 332, 334, 337, 338, 339, 340, 344, 345, 346, 357, 362], "ζ = 1/4*": [13, 19, 26, 41, 43, 52, 77, 81, 82, 89, 92, 93, 94, 96, 98, 99, 104, 108, 111, 114, 114, 117, 123, 133, 135, 138, 139, 141, 145, 148, 149, 153, 155, 157, 159, 160, 162, 165, 167, 168, 172, 175, 253, 256, 273, 276, 278, 278, 279, 281, 282, 283, 284, 285, 316, 320, 321, 324, 326, 327, 329, 331, 333, 336, 338, 340, 342, 345, 346, 348, 358, 362], "ζ = 1/2": [24, 32, 34, 37, 40, 49, 76, 80, 81, 87, 91, 92, 95, 96, 98, 99, 103, 108, 112, 114, 116, 119, 122, 134, 136, 137, 139, 141, 145, 147, 148, 153, 154, 157, 158, 161, 161, 164, 167, 168, 173, 176, 252, 256, 275, 275, 277, 277, 278, 281, 282, 283, 284, 285, 316, 321, 322, 323, 325, 327, 329, 331, 333, 335, 337, 340, 344, 345, 345, 351, 360, 361]}, "(0, ζ, 0)": {"ζ = 0": [0, 0, 0, 44, 45, 57, 77, 81, 83, 90, 91, 93, 95, 97, 98, 101, 105, 108, 111, 111, 113, 116, 123, 132, 133, 137, 140, 142, 146, 148, 150, 153, 154, 157, 158, 162, 164, 165, 166, 168, 172, 174, 253, 259, 273, 277, 277, 278, 279, 280, 282, 283, 284, 286, 316, 320, 321, 324, 326, 327, 330, 332, 334, 338, 338, 340, 341, 344, 345, 346, 356, 362], "ζ = 1/4*": [12, 17, 26, 41, 43, 50, 78, 80, 83, 89, 92, 93, 95, 97, 99, 102, 105, 107, 109, 111, 114, 116, 123, 133, 134, 138, 139, 142, 144, 148, 151, 152, 155, 156, 159, 162, 163, 164, 167, 168, 171, 174, 253, 257, 273, 276, 277, 278, 279, 280, 282, 283, 284, 285, 317, 320, 321, 324, 326, 327, 329, 331, 333, 337, 338, 339, 342, 344, 346, 348, 357, 362], "ζ = 1/2": [19, 28, 36, 39, 41, 42, 79, 80, 83, 89, 92, 93, 95, 96, 100, 102, 106, 107, 108, 110, 115, 116, 122, 134, 134, 137, 140, 141, 143, 147, 149, 152, 155, 156, 161, 162, 163, 164, 166, 170, 171, 174, 253, 254, 272, 276, 278, 278, 280, 280, 282, 283, 284, 285, 317, 320, 323, 324, 326, 327, 329, 330, 333, 335, 337, 341, 341, 344, 346, 351, 359, 361]}, "(0, 0, ζ)": {"ζ = 0": [0, 0, 0, 44, 45, 57, 77, 80, 83, 90, 91, 93, 95, 97, 98, 101, 105, 108, 111, 111, 113, 116, 123, 132, 133, 137, 139, 142, 146, 148, 150, 153, 154, 157, 158, 162, 164, 166, 166, 168, 172, 174, 253, 254, 273, 277, 278, 278, 280, 281, 282, 283, 283, 288, 316, 320, 321, 324, 326, 328, 330, 332, 334, 337, 338, 340, 344, 345, 346, 346, 352, 362], "ζ = 1/4*": [11, 17, 26, 41, 43, 50, 78, 80, 82, 90, 92, 93, 95, 97, 99, 103, 106, 107, 110, 111, 112, 115, 123, 133, 134, 138, 140, 142, 144, 146, 151, 153, 157, 157, 159, 162, 163, 164, 167, 167, 172, 173, 251, 255, 272, 276, 277, 279, 280, 281, 282, 283, 284, 287, 316, 321, 321, 324, 327, 328, 329, 331, 332, 337, 338, 340, 342, 346, 347, 348, 355, 362], "ζ = 1/2": [19, 29, 36, 38, 41, 42, 79, 80, 82, 90, 92, 93, 96, 98, 100, 104, 106, 107, 109, 111, 113, 114, 124, 133, 134, 138, 141, 141, 142, 144, 150, 155, 157, 159, 160, 161, 163, 164, 166, 167, 172, 173, 250, 256, 272, 276, 277, 279, 280, 281, 282, 284, 284, 286, 316, 321, 322, 324, 326, 327, 330, 331, 332, 335, 338, 339, 341, 346, 348, 349, 358, 361]}}, "density_of_states": {"bin_width_cm-1": 20, "percent_of_modes": [1, 5, 3, 2, 11, 9, 7, 11, 10, 0, 0, 0, 3, 7, 7, 2, 14, 8, 1]}, "mean_frequency_cm-1": 197, "mean_frequency_by_element_cm-1": {"W": 134, "Cl": 218}, "debye_temperature_of_the_mean_frequency_K": 378, "widest_gap_cm-1": 72, "branch_groups": [{"branches": 6, "range_cm-1": [0, 57], "kinetic_energy_percent": {"W": 54, "Cl": 46}}, {"branches": 17, "range_cm-1": [74, 124], "kinetic_energy_percent": {"Cl": 51, "W": 49}}, {"branches": 19, "range_cm-1": [132, 176], "kinetic_energy_percent": {"Cl": 82, "W": 18}}, {"branches": 2, "range_cm-1": [248, 260], "kinetic_energy_percent": {"Cl": 96}}, {"branches": 10, "range_cm-1": [272, 291], "kinetic_energy_percent": {"Cl": 92}}, {"branches": 18, "range_cm-1": [315, 362], "kinetic_energy_percent": {"Cl": 88, "W": 12}}], "zero_point_energy_meV_per_atom": 36.6, "vibrational_free_energy_meV_per_atom": {"50 K": 36, "100 K": 32, "200 K": 14, "298 K": -15, "600 K": -144, "1000 K": -374}, "vibrational_entropy_J_per_K_mol_atoms": {"50 K": 4.2, "100 K": 11.2, "200 K": 23.4, "298 K": 32.1, "600 K": 48.7, "1000 K": 61.2}, "isochoric_heat_capacity_J_per_K_mol_atoms": {"50 K": 6.8, "100 K": 13.9, "200 K": 20.6, "298 K": 22.8, "600 K": 24.4, "1000 K": 24.7}, "isochoric_specific_heat_at_298_K_J_per_g_K": 0.314, "mean_on_site_force_constant_N_per_m": {"W": 291, "Cl": 120}, "rms_displacement_along_one_axis_at_298_K_Å": {"W": 0.112, "Cl": 0.138}, "rms_displacement_along_one_axis_at_0_K_Å": {"W": 0.034, "Cl": 0.056}, "rms_displacement_by_axis_at_298_K_Å": {"W": {"a": 0.116, "b": 0.11, "c": 0.11}, "Cl": {"a": 0.144, "b": 0.135, "c": 0.136}}}, "structure": {"cell": {"a": 8.559, "b": 9.115, "c": 9.139, "alpha": 110.78, "beta": 108.31, "gamma": 107.91}, "sites": [["W", "1a", 0, 0, 0], ["W", "1a", 0.0461, 0.7204, 0.5332], ["W", "1a", 0.1936, 0.7728, 0.9102], ["W", "1a", 0.2856, 0.0974, 0.8578], ["W", "1a", 0.7646, 0.6262, 0.6714], ["W", "1a", 0.8642, 0.9548, 0.6257], ["Cl", "1a", 0.0667, 0.5657, 0.2779], ["Cl", "1a", 0.1312, 0.2196, 0.7077], ["Cl", "1a", 0.1881, 0.9204, 0.1853], ["Cl", "1a", 0.2296, 0.6006, 0.6622], ["Cl", "1a", 0.2783, 0.2735, 0.1198], ["Cl", "1a", 0.3324, 0.9644, 0.6084], ["Cl", "1a", 0.3673, 0.668, 0.0606], ["Cl", "1a", 0.4924, 0.3725, 0.5699], ["Cl", "1a", 0.4927, 0.0208, 0.0249], ["Cl", "1a", 0.5586, 0.3517, 0.9633], ["Cl", "1a", 0.5611, 0.7057, 0.5048], ["Cl", "1a", 0.6929, 0.0627, 0.4768], ["Cl", "1a", 0.7134, 0.755, 0.9189], ["Cl", "1a", 0.7667, 0.4461, 0.4079], ["Cl", "1a", 0.8212, 0.123, 0.8693], ["Cl", "1a", 0.864, 0.8038, 0.3484], ["Cl", "1a", 0.9234, 0.5072, 0.8225], ["Cl", "1a", 0.9761, 0.1508, 0.2535]], "relaxed_in": "r²SCAN+U+rVV10 (U = 3 eV on W)", "starting_structure": "a calculated one from the Materials Project"}, "ground_state": {"method": "r²SCAN+U+rVV10", "program": "dft", "energy_above_hull_meV_per_atom": 253, "magnetic_order": "ferrimagnetic"}, "notes_on_the_results": {"notes": ["The optical frequencies at Γ are without the shift of the longitudinal modes, which takes none above the highest.", "The zone's boundary is listed only where a wave doubles the cell. The softest mode there has 64% of its kinetic energy on W and 36% on Cl, and moves the atoms mostly along a.", "Its d or f orbitals are ordered, and how its modes split depends on which of their states the search found.", "The remaining notes are on the crystal's structure and ground state.", "The crystal's relaxation began in space group R-3 with 24 atoms in the primitive cell, and didn't keep that symmetry.", "The crystal lies 253 meV per atom above another structure of this formula, in space group R-3.", "Its opposed W moments are equal, as in an antiferromagnet, and it counts as ferrimagnetic only because no symmetry relates their sites.", "The gap in r²SCAN+U+rVV10 may be too narrow, but a U on Mo or W can also open a gap in a crystal that is really a metal.", "A U works against bonds between atoms of Mo or W, and favours moments in their place: in our tests with r²SCAN, it removed the pairs of MoO₂'s measured structure, and took the real La₂Mo₂O₇ from 9 to 67 meV per atom above the hull. Here such atoms have moments and lie near enough to bond, so those moments, the structure and any gap may be false, and the crystal may seem more stable than it is."]}, "run_times": {"this_property": ["r²SCAN+U+rVV10 single point, 649 runs (spin-polarised): from 37 s (24 atoms, 4×4×4 k-mesh) to 8.3 min (48 atoms, 32 k-points) on 16 vCPUs, summing to 23 h.", "PBEsol+U single point, 2 runs (24 atoms, 3×3×3 k-mesh, spin-polarised): 17 to 22 s each on 16 vCPUs (AMD EPYC).", "PBEsol+U single point, 2 runs (24 atoms, 12 k-points, spin-polarised, light settings): 21 to 23 s each on 4 vCPUs.", "PBEsol+U search for the lowest filling of the orbitals, 2 runs (24 atoms, 8 k-points, spin-polarised, light settings): 51 s to 2.9 min each on 4 vCPUs (AMD EPYC).", "PBEsol+U relaxation, 3 runs (24 atoms, spin-polarised): from 61 s (80 k-points, 2 steps) to 98 s (3×3×3 k-mesh, 14 steps) on 16 vCPUs, summing to 3.7 min.", "PBEsol+U single point with band energies, 2 runs (24 atoms, 80 k-points, spin-polarised): 76 s (bands at 82 k-points) and 2.1 min (bands at 24 k-points) on 16 vCPUs.", "PBEsol+U DFPT permittivity and Born charges with their ground state (24 atoms, 48 k-points, 4×4×4 k-mesh for the field's response in a reduced basis, spin-polarised): 9.1 min on 32 vCPUs (Intel Xeon).", "A run: 8 s on 4 vCPUs (AMD EPYC).", "phonopy, phonon density of states from given force constants (24 atoms): 4 s on 4 vCPUs (AMD EPYC).", "phonopy, phonon dispersion from given force constants (24 atoms): 1 s on 4 vCPUs (AMD EPYC).", "Together these used 382 vCPU-hours."]}}